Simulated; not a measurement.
{"formula": "Mg2ZnP2", "space_group": "P3m1", "property": "point defect", "of": {"defect": "P on Zn's site"}, "method": {"name": "HSE06 supercell at one k-point, with the atoms held where r²SCAN left them after a search in PBEsol, and corrected for its size", "program": "VASP 6.6.1, with our DFT code for the band gap and the permittivities, and pydefect 0.10.1 for the correction"}, "notes": ["Charges from +3 to −3 were calculated, in a supercell of 50 atoms whose images lie 9.6 Å apart. There, at one mean-value k-point, away from Γ, VASP relaxed 28 defect structures with PBEsol, and then, with r²SCAN, the best at each charge that the defect held. A relaxation stops, often at its first step in the second functional, once it is predicted to gain under 4 meV more in the first or 8 meV in the second, and that gain is counted. One that runs out of steps may have up to 50 meV left. The size correction (after Kumagai and Oba) uses a static permittivity of 22 to 26 by axis.", "The remaining notes are on the crystal's structure and ground state.", "The gap in r²SCAN is typically 20 to 30% too narrow, by our tests."], "caution": "Some of these results are doubtful; see the notes after them.", "values": {"host_band_gap_eV": 1.65, "stable_charges": [3, 1, -3], "further_charges_may_be_stable": true, "transition_levels": [{"charges": "+3/+1", "above_valence_band_eV": 0.33, "below_conduction_band_eV": 1.33}, {"charges": "+1/-3", "above_valence_band_eV": 0.88, "below_conduction_band_eV": 0.77}]}, "structure": {"cell": {"a": 4.015, "c": 6.551}, "sites": [["Mg", "1a", 0, 0, 0], ["Mg", "1b", "1/3", "2/3", 0.3596], ["Zn", "1c", "2/3", "1/3", 0.7272], ["P", "1a", 0, 0, 0.6099], ["P", "1c", "2/3", "1/3", 0.1335]], "relaxed_in": "r²SCAN", "starting_structure": "a calculated one from the Materials Project"}, "ground_state": {"method": "r²SCAN", "program": "our DFT code", "energy_above_hull_meV_per_atom": 15, "magnetic_order": "none"}, "notes_on_the_results": {"notes": ["VASP then ran HSE06 on seven of the defect's structures and on the perfect cell, with the atoms held. Those are the states that were stable in r²SCAN or might become so, and the hybrid hasn't tested any other charge. The valence-band top is the perfect cell's highest level, moved by r²SCAN's step from its k-point to the true top, and the gap of 1.7 eV is HSE06's by our DFT code.", "As the Fermi level rises through the gap, the defect's charge goes from +3 to +1, then −3. (+3/+1) lies 0.33 eV above the valence-band top and 1.33 eV below the conduction-band bottom. It takes more than one electron at once (negative U), and there the charge +2 lies 0.25 eV higher. (+1/−3) lies 0.88 eV above the valence-band top and 0.77 eV below the conduction-band bottom. It takes more than one electron at once (negative U), and there the charge 0 lies 0.16 eV higher, −1 lies 0.02 eV higher and −2 lies 0.07 eV higher.", "Counting from the valence-band top, the study from r²SCAN's energies, in the same gap, has (+3/+1) at 0.29 eV; (+1/−1) at 0.83 eV; (−1/−2) at 0.87 eV; (−2/−3) at 0.89 eV.", "At a charge of +3, it has 4 P at 2.20 to 2.25 Å and 3 Mg at 2.95 to 2.97 Å, where Zn had 4 P at 2.44 to 2.66 Å and 3 Mg at 2.93 Å. At a charge of +1, it has 3 P at 2.26 to 2.30 Å and 3 Mg at 2.77 to 2.95 Å, where Zn had 4 P at 2.44 to 2.66 Å and 3 Mg at 2.93 Å (of which 1 P is now 3.33 Å away), and one Zn atom has moved 0.9 Å towards the defect's site. At a charge of −3, it has 1 P at 2.14 Å, 1 Zn at 2.30 Å and 2 Mg at 2.45 Å, where Zn had 4 P at 2.44 to 2.66 Å and 3 Mg at 2.93 Å (of which 2 Mg are now 3.17 to 4.42 Å away and 3 P are now 3.30 to 4.19 Å away), and lies 2.0 Å off the site, and one P atom has moved 0.9 Å away from the defect's site.", "At a charge of −3 it has moved so far that it is really an interstitial beside a vacancy. Only the nearest neighbours are listed, so longer bonds may be left out."], "on_the_method": {"known_error": "This sort of defect wasn't checked systematically, but donors' levels deeper than 0.1 eV were 0.3 eV from measured ones on average, and anion vacancies' 0.5 eV."}}, "run_times": {"this_property": ["Our DFT code, r²SCAN single point (5 atoms, 144 k-points): 5 s on 4 vCPUs (AMD EPYC).", "Our DFT code, HSE06 single point with band energies (5 atoms, 196 k-points, bands at 3 k-points): 33 s on 16 vCPUs (AMD EPYC).", "Our DFT code, r²SCAN single point with band energies (5 atoms, 243 k-points, bands at 4 k-points): 6 s on 4 vCPUs (AMD EPYC).", "Our DFT code, r²SCAN DFPT Γ-point phonons, permittivity and Born charges with their ground state (5 atoms, 196 k-points, 600-point k-mesh for the density and further k-points of its own for the field's response): 52 s on 4 vCPUs (AMD EPYC 9R45).", "pydefect, finite-size charge corrections, 37 runs: 2 to 4 s each on 4 vCPUs (AMD EPYC), summing to 98 s.", "Its runs, timed or not, include those on the perfect crystal, and the semilocal search for the defect's structures."]}}